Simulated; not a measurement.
{"formula": "PbTe", "space_group": "Fm-3m", "property": "band gap's change with temperature", "method": {"name": "the non-adiabatic theory of Allen, Heine and Cardona, with r²SCAN's electrons and harmonic phonons from displaced atoms in a supercell, and a learned potential's thermal expansion", "program": "VASP 6.6.1, with our DFT code for the Born charges, the electronic permittivity and the expansion's effect on the gap; UPET 0.3.1 for the learned potentials; phonopy 4.13.0 to test the phonons; and our own scripts for the force constants, the longest polar waves, Fröhlich's estimate and the expansion", "known_error": "In our tests on tetrahedral group IV, III–V and II–VI semiconductors, 12 slopes near 300 K were typically 12% off measurement, mostly too gentle, and 15 zero-point shifts 40% off (most against the values in Miglio et al., arXiv:2011.12765), mostly too large in size, but other crystals may err far more: in LiH the method missed nearly all of the gap's measured fall from 0 to 300 K."}, "notes": ["Each shift, and each change of the cell, is from the static crystal, whose atoms are at rest. A band edge's shift is positive upward in energy. The edges' wave vectors are the ground state's, and a real or warm crystal may order its valleys otherwise. Excitons, spin–orbit coupling and the phonons' anharmonicity are left out.", "The thermal expansion is by the quasi-harmonic approximation to first order, in the learned potential PET-OMAD, on a structure that the potential relaxed and DFT didn't. Its strains are put on the cell that is given, and DFT gives their effect on the gap.", "Such potentials' expansions are typically 10 to 20% off measurement, and sometimes far more.", "The phonons were calculated in one supercell, of 128 atoms and with one wave vector for its electrons, and interpolated to a mesh of 24×24×24, with a correction for longer polar waves.", "With Te and Pb, spin–orbit coupling can change an edge and its shift.", "The vibrations are calculated without rVV10, in the cell that was relaxed with it.", "The real gap of some compounds of divalent Pb widens with warming. If this is such a crystal, even the slope's sign may be wrong. After our tests, and with our DFT code, this method gave PbTe +0.03 meV/K in all and −0.08 at a fixed lattice, against a measured +0.3 to +0.5 (quoted in arXiv:1809.02643).", "Fröhlich's binding, αħω, is what the field of the polar phonons alone would give a carrier at its band edge, and is only for comparison. Its mass is the square of the mean of √m over directions and over the edge's bands, a polar phonon's energy from the edge.", "The gap at 300 K is the ground state's gap without spin–orbit coupling plus the shift, so it has that gap's error.", "The remaining notes are on the crystal's structure and ground state.", "The ground state's two gaps alone don't show whether spin–orbit coupling has inverted the bands.", "Without spin–orbit coupling, the gap in r²SCAN+rVV10 of a compound of Pb, Bi or Po can be far wider than the real one, as it is in PbTe and Bi₂Te₃.", "With spin–orbit coupling a gap in r²SCAN+rVV10 is usually too narrow, unless the bands are inverted, so it needn't be nearer the real one than the gap without."], "caution": "Some of these results are doubtful; see the notes after them.", "structure": {"cell": {"a": 6.49}, "sites": [["Pb", "4a", 0, 0, 0], ["Te", "4b", 0.5, 0.5, 0.5]], "relaxed_in": "r²SCAN+rVV10", "starting_structure": "a calculated one from the Materials Project"}, "values": {"slope_at_300_K_meV_per_K": 0.03, "zero_point_shift_meV": -14, "shift_at_300_K_meV": -4, "change_from_0_to_300_K_meV": 10, "band_gap_at_300_K_in_r²SCAN+rVV10_eV": 1.01, "by_vibrations_at_a_fixed_lattice": {"slope_at_300_K_meV_per_K": -0.08, "zero_point_shift_meV": -20, "shift_at_300_K_meV": -40}, "by_thermal_expansion": {"slope_at_300_K_meV_per_K": 0.11, "zero_point_shift_meV": 6, "shift_at_300_K_meV": 36}, "valence_edge_at_a_fixed_lattice": {"at": "L", "slope_at_300_K_meV_per_K": -0.03, "zero_point_shift_meV": 7, "shift_at_300_K_meV": -1}, "conduction_edge_at_a_fixed_lattice": {"at": "L", "slope_at_300_K_meV_per_K": -0.11, "zero_point_shift_meV": -13, "shift_at_300_K_meV": -40}, "frohlich_coupling": {"hole": 0.43, "electron": 0.47}, "frohlich_binding_meV": {"hole": 6, "electron": 7}, "frohlich_mass_m_e": {"hole": 0.13, "electron": 0.16}, "mean_electronic_permittivity": 23.5, "mean_static_permittivity": 252.4, "mean_polar_phonon_meV": 15, "mean_phonon_meV": 9, "rms_displacement_along_one_axis_pm": {"Te": {"0 K": 4.2, "300 K": 10.7}, "Pb": {"0 K": 4.2, "300 K": 13.5}}, "volume_change_in_a_learned_potential_percent": {"0 K": 0.3, "300 K": 1.72}}, "measured": ["The measured band gap is 0.19 eV, at 4 K, taken here to be of the form with space group Fm-3m (quoted by Romero et al., arXiv:0808.3152, 2008).", "A measured gap includes the effects of vibrations and of spin–orbit coupling, which usually narrow it, and an optical one is lower again by the exciton's binding. Where the gap is indirect, a value that isn't said to be direct or indirect may be the lowest direct gap.", "Measured: band gap 0.31 eV (rock salt, 300 K).", "Measured: band gap 0.3 eV (rock-salt).", "Measured: band gap 0.3 eV (approximate).", "Measured: electronic permittivity 32.8.", "Measured: electronic permittivity 34 (NaCl type, 4.2 K, from magnetoplasma fit, n-type, strip-line magnetoplasma spectroscopy).", "Measured: electronic permittivity 32.8 (low temperature).", "Measured: static permittivity 428 (298 K).", "Measured: static permittivity 412 (300 K, bulk).", "Measured: static permittivity 400 (Lyddane-Sachs-Teller relation with measured phonon frequencies)."], "ground_state": {"method": "r²SCAN+rVV10", "program": "our DFT code", "energy_above_hull_meV_per_atom": 0, "band_gap_eV": 1.02, "band_gap_with_spin_orbit_eV": 0.09, "magnetic_order": "none"}, "notes_on_the_results": {"notes": ["A second learned potential, PET-MAD, gives its own expansion, likewise of a structure that it relaxed, which moves the gap by +7 meV at 0 K and +50 meV at 300 K, with a slope of +0.150 meV/K.", "Halving that mesh moves the shifts at 0 and 300 K by 12 and 6 meV, and the slope by 0.03 meV/K.", "In a first supercell, of 54 atoms, a phonon branch came out imaginary or nearly so between the calculated wave vectors, so the run was repeated in one of 128 atoms, whose result this is.", "In the first supercell the gap's shifts at a fixed lattice, at 0 and 300 K, were −20 and −35 meV, with a slope of −0.065 meV/K, and may be far off.", "In VASP's runs for the vibrations, the gap between the wave vectors of the ground state's edges is 1.05 eV before any shift.", "The remaining notes are on the crystal's structure and ground state.", "The crystal's relaxation began in space group Pnma with 8 atoms in the primitive cell, and ended within 0.03 Å of the higher symmetry of space group Fm-3m."]}, "run_times": {"this_property": ["Our DFT code, r²SCAN single point (2 atoms, 7×7×7 k-mesh): 5 s on 4 vCPUs (AMD EPYC).", "Our DFT code, r²SCAN DFPT permittivity and Born charges with their ground state (2 atoms, 7×7×7 k-mesh, 11×11×11 k-mesh for the density and further k-points of its own for the field's response): 52 s on 4 vCPUs (AMD EPYC).", "The learned potential PET-OMAD, relaxation, and quasi-harmonic phonons in supercells (2-atom unit cell): 23 s on 4 vCPUs (Intel Xeon).", "Our DFT code, r²SCAN+rVV10 single point, 7 runs (2 atoms, 8×8×8 k-mesh): 4 to 5 s each on 4 vCPUs (AMD EPYC), summing to 32 s.", "Our DFT code, r²SCAN+rVV10 single point with band energies, 7 runs (2 atoms, 5×5×5 k-mesh, bands at 32 k-points): 4 to 5 s each on 4 vCPUs (AMD EPYC), summing to 30 s.", "The learned potential PET-MAD, relaxation, and quasi-harmonic phonons in supercells (2-atom unit cell): 26 s on 4 vCPUs (Intel Xeon)."]}}